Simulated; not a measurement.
{"formula": "Tl2SeBr2Cl4", "space_group": "I4/m", "property": "electric field gradients and quadrupole couplings", "method": {"name": "r²SCAN+rVV10", "program": "dft", "known_error": "In our tests on 74 crystals, 83 quadrupole couplings of various elements lay typically 10% from the measured ones, and within 25% four times in five, though small ones can be far off."}, "notes": ["The gradients are for atoms at rest. Vzz is the tensor's principal value of largest size. A coupling is the size of eQVzz/h, for the isotope's tabulated quadrupole moment Q (Stone, IAEA, INDC(NDS)-0833, 2021).", "Spin–orbit coupling is left out, which can move the gradients at and beside Tl. In our tests it moved some heavy elements' by next to nothing, and Bi's in Bi₂Se₃ by over half.", "We haven't compared a gradient at Tl with measurement, so the known error doesn't cover it.", "The remaining notes are on the crystal's structure and ground state.", "Without spin–orbit coupling, the gap in r²SCAN+rVV10 of a halide of Tl or Pb is typically about 10% too narrow."], "values": {"sites": {"Tl": {"Vzz_1e21_V_per_m2": 2.24, "asymmetry": 0.0}, "Se": {"Vzz_1e21_V_per_m2": -7.22, "asymmetry": 0.0}, "Br": {"Vzz_1e21_V_per_m2": 42.5, "asymmetry": 0.0, "isotope": "79Br", "quadrupole_coupling_size_MHz": 317, "highest_NQR_line_MHz": 158}, "Cl": {"Vzz_1e21_V_per_m2": 20.3, "asymmetry": 0.01, "Vzz_axis": "at right angles to c (towards a neighbouring Se)", "isotope": "35Cl", "quadrupole_coupling_size_MHz": 40.1, "highest_NQR_line_MHz": 20.1}}}, "structure": {"cell": {"a": 6.977, "c": 10.156}, "sites": [["Tl", "4d", 0, 0.5, 0.25], ["Se", "2a", 0, 0, 0], ["Br", "4e", 0, 0, 0.2533], ["Cl", "8h", 0.2245, 0.2624, 0]], "relaxed_in": "r²SCAN+rVV10", "starting_structure": "a calculated one, made by putting other elements into a structure from the Materials Project or the Crystallography Open Database and relaxing it with the learned potential PET-OMat"}, "ground_state": {"method": "r²SCAN+rVV10", "program": "dft", "energy_above_hull_meV_per_atom": 2, "magnetic_order": "none"}, "notes_on_the_results": {"notes": ["Among the atoms of Cl, Vzz lies along 2 different directions.", "By Löwdin's projections, Cl's p orbital along the axis of Vzz holds 1.54 electrons, and the two across it 1.90 each on average. These counts move charge from anions to cations, so they compare only between sites with like neighbours, and to about 0.03 electron. In our tests such counts followed large changes of a gradient, but not always those of about 10%."]}, "run_times": {"this_property": ["r²SCAN+rVV10 single point with electric field gradients (9 atoms, 200 k-points): 15 s on 4 vCPUs (Intel Xeon).", "r²SCAN+rVV10 single point (9 atoms, 200 k-points): 24 s on 4 vCPUs (Intel Xeon).", "Together these used 2.6 vCPU-minutes."]}}